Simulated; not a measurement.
{"formula": "MgRu3Si2", "space_group": "P4/mmm", "property": "optical response and colour of a metal", "method": {"name": "r²SCAN", "program": "dft", "known_error": "In our tests on 21 metals, its reflectance near 633 nm missed the measured one by 4 percentage points in the median, but by 19 to 28 in copper, TiN and AuAl₂, and in an earlier test by 38 in VN."}, "notes": ["The spectrum is that of independent particles, without local fields or spin–orbit coupling. The free electrons' damping isn't calculated, but taken as 0.1 eV. The transitions between bands are smeared by 0.1 eV, and their lifetimes, which would smooth peaks and dips, are left out.", "A reflectance is a flat surface's at normal incidence, and the colour is that of its mirror reflection in daylight. They and ε are means over polarisations. The film is free-standing and has that mean ε, and the sunlight is AM1.5G. The sphere is far smaller than the wavelength, and a value for a range is a mean over photon energy. The dip is the lowest clear local minimum from 390 to 750 nm, and its place is only rough.", "The lowest plasmon is taken as the first energy at which ε₁ rises through zero with an ε₂ under 2, or under 5 if that zero is sharp. The strongest peak of energy loss can lie far higher. Over 8 eV ε₁ often grazes zero, so the plasmon can be many eV wide, and another zero could have counted. Its energy hasn't been tested against measurement."], "values": {"unscreened_plasma_energy_of_free_electrons_eV": 6.25, "least_unscreened_plasma_energy_over_polarisations_eV": 4.52, "polarisation_of_plasmon_and_onset": "across c", "lowest_plasmon_eV": 21.78, "interband_onset_eV": null, "reflectance_percent": {"450 nm": 42, "550 nm": 37, "633 nm": 32, "650 nm": 33}, "permittivity_at_633_nm": {"ε1": 3.1, "ε2": 8.0}, "dip_in_reflectance": {"wavelength_nm": 630, "reflectance_percent": 32}, "interband_ε2": {"0.5 eV": 23, "0.75 eV": 23, "1 eV": 11, "1.25 eV": 11, "1.5 eV": 8.4, "2 eV": 8.0, "3 eV": 14, "5 eV": 5.6}, "colour_CIELAB": {"L*": 67, "a*": -2, "b*": -6, "C*": 7}, "sunlight_absorbed_by_an_opaque_piece_percent": 42, "daylight_through_a_10_nm_film_percent": 39, "width_of_hyperbolic_range_eV": 0.0, "absorption_of_a_small_sphere_in_water_um2_per_um3": {"400 to 700 nm": 15, "700 to 1350 nm": 10}, "mean_interband_ε2_from_800_to_2500_nm": 15}, "structure": {"cell": {"a": 2.942, "c": 9.137}, "sites": [["Mg", "1a", 0, 0, 0], ["Ru", "1d", 0.5, 0.5, 0.5], ["Ru", "2h", 0.5, 0.5, 0.1942], ["Si", "2g", 0, 0, 0.3339]], "relaxed_in": "r²SCAN", "starting_structure": "a calculated one from the Alexandria database"}, "ground_state": {"method": "r²SCAN", "program": "dft", "energy_above_hull_meV_per_atom": 33, "magnetic_order": "none"}, "notes_on_the_results": {"notes": ["The DFT code found the electrons' ground state again for the spectrum, with its own PAW datasets, at the structure that an earlier build had relaxed. The spectrum's ε₁ includes, at each photon energy, the part from the empty bands above those that are summed, and from the atoms' cores where their datasets allow that.", "The free electrons' plasma energy is 6.25 eV (7.0 across c and 4.5 along c). The plasmon is given for light polarised across c, where the crystal conducts best. That polarisation's ε₁ first rises through zero at 1.82 eV, but with an ε₂ of 5.7 that is too damped to count as a plasmon. The lowest zero that is sharp, or has little loss, is the plasmon at 21.78 eV.", "Up to 8 eV, the mean ε₂ of the transitions between bands has local peaks of 14 at 2.9 eV and 8.6 at 5.6 eV. For light polarised across c, the ε₂ of the transitions between bands is already over 1 at 0.3 eV, the lowest energy that is looked at, so no onset is given. A clear window, in which it stays under 1 just above the plasmon, is looked for only where the plasmon lies under 5 eV.", "At 633 nm, by axis, ε is 2.7 + 6.4i across c and 3.8 + 11i along c. Depending on the polarisation, it reflects 29% across c and 39% along c, a contrast of 11 points by the unrounded values.", "Between 0.5 and 5 eV, a small sphere of it in water absorbs with its most prominent peak at 4.80 eV, where its cross-section for each volume is 60 μm² per μm³ and ε is −0.36 + 6.7i for the polarisation that absorbs most. The sphere's plasmon needs ε₁ near −3.5 and a small ε₂.", "From 3.96 eV to 4.38 eV, ε₁ is negative for one polarisation and positive for another, and that is the widest of several such stretches. But to count as hyperbolic it has to be larger in size than ε₂ in both, and no such range is 0.05 eV wide. Within that stretch it comes nearest at 4.24 eV, where ε is 1.2 + 11i across c and −2.0 + 8.7i along c.", "ε₁ only grazes zero at the plasmon of 21.78 eV, so a small change in ε₁ would remove that crossing. At energies just above the plasmon it stays under 0.04, and it turns negative again at 22.02 eV. Its widest positive stretch after that is from 23.14 eV to the spectrum's end, at 24.00 eV."]}, "run_times": {"this_property": ["r²SCAN single point with independent-particle optics (6 atoms, 726 k-points, 42 empty bands, k·p interpolation between 363 of the k-points): 51 s on 16 vCPUs (Intel Xeon)."]}}